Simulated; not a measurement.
{"formula": "LaCe2Cu2Al7", "space_group": "R-3m", "property": "magnetic ground state among collinear orders", "method": {"name": "r²SCAN", "program": "dft", "known_error": "On compounds of Ce, Yb and the actinides in our tests, it told rightly whether a magnet has a net moment or is an antiferromagnet in 29 of 41, and gave moments to 30 of 43 that have no magnetic order. Its competing phases and elements may have used any of our builds. Put on one zero, their energies agreed within 0.13 meV per atom in nine of ten, but about one magnetic run in fifty ended in another state."}, "notes": ["The moments are spins alone, and a site's is that within a sphere whose radius is about 0.4 of its atom's shortest bond.", "r²SCAN leaves the 4f electron of trivalent Ce at the Fermi level, which can make an insulator a metal. A partly filled 4f shell has several states in r²SCAN, and a calculation can end in one that is up to 0.1 eV per atom above the lowest.", "r²SCAN can give a metal moments that are too large, or that the real one lacks, and can choose the wrong order.", "The moment on Ce is the spin alone, without the orbital moment, which opposes the spin and is usually larger."], "caution": "Some of these results are doubtful; see the notes after them.", "structure": {"cell": {"a": 5.591, "c": 25.929}, "sites": [["La", "3a", 0, 0, 0], ["Ce", "6c", 0, 0, 0.143], ["Cu", "6c", 0, 0, 0.3358], ["Al", "3b", 0, 0, 0.5], ["Al", "18h", 0.1637, 0.8363, 0.256]], "relaxed_in": "r²SCAN", "starting_structure": "a calculated one from the Open Quantum Materials Database"}, "values": {"magnetic_order": "antiferromagnetic", "kind_of_order_is_decided_in_this_method": false, "net_moment_μB_per_formula_unit": 0.0, "site_moments_μB": {"Ce": [0.93, -0.93]}, "list_of_orders": [{"order": "the ground state's order (spins opposed in 1/3 of the Ce–Ce pairs at 3.43 Å and none at 7.42 Å)", "energy_meV_per_magnetic_atom": -46}, {"order": "spins opposed in 2/3 of the Ce–Ce pairs at 3.43 Å and none at 7.42 Å", "energy_meV_per_magnetic_atom": -28}, {"order": "spins opposed in 2/3 of the Ce–Ce pairs at 3.43 Å and all at 7.42 Å", "energy_meV_per_magnetic_atom": -27}, {"order": "parallel spins", "energy_meV_per_magnetic_atom": 0}, {"order": "spins opposed in all of the Ce–Ce pairs at 3.43 Å and none at 7.42 Å (0.7 μB on Ce)", "energy_meV_per_magnetic_atom": 64}]}, "ground_state": {"method": "r²SCAN", "program": "dft", "energy_above_hull_meV_per_atom": 0}, "notes_on_the_results": {"notes": ["By their coarse meshes of k-points, the list's energies can be several meV off.", "The magnetic order is undecided, since the states that were compared may fill their orbitals differently. The values are for the one that ends lowest. Spins are opposed in 1/3 of the Ce–Ce pairs at 3.45 Å. The spins form (101) layers 1.4 to 3.4 Å apart, two up and two down.", "This is the lowest state found from nine collinear starts. The list's distances and energies, per Ce, are from rougher runs with fewer k-points, on the structure relaxed from parallel spins. With the two compared states relaxed and with the full k-points, this state lies 49 meV per Ce below parallel spins. The list leaves out further states, from +2.3 up.", "In our runs on such 4f spins, the parallel order and the best opposed one mostly lie within a few meV, so a difference this large probably comes from another filling of the 4f orbitals. So the order is in doubt."]}}